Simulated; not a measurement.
{"formula": "SrSnS3", "space_group": "Pnma", "property": "relaxed structure and formation energy", "method": {"name": "r²SCAN", "program": "dft", "known_error": "On compounds other than oxides and halides in our tests, it missed measured formation enthalpies by 0.06 eV per atom and volumes by 1.6% on average. Its competing phases and elements may have used one too. Put on one zero, their energies agreed within 0.13 meV per atom in nine of ten, but about one magnetic run in fifty ended in another state."}, "notes": ["A learned potential took the relaxation's first steps, and DFT finished it. No distortion of lower symmetry was looked for, except any that an order of spins or orbitals brings, so the crystal may be unstable against one.", "The values with spin–orbit coupling rest on a further run, with no atom moved. All the others leave it out.", "The hull is built from a list of measured and predicted phases of these elements, in the same method. Most of those were relaxed by a learned potential and then loosely by DFT, which in a few left the potential's cell as it was.", "A label such as S1 counts that element's sites, in the structure's order.", "Our list of phases has no other structure of this formula, so none was compared.", "The gap in r²SCAN is typically 20 to 30% too narrow, by our tests."], "values": {"formation_energy_eV_per_atom": -1.295, "energy_above_hull_meV_per_atom": 4, "cohesive_energy_eV_per_atom": 4.08, "band_gap_eV": 1.12, "gap_is_direct": false, "least_direct_gap_eV": 1.41, "density_g_per_cm3": 4.37, "volume_Å3_per_atom": 22.98, "magnetic_order": "none", "formation_energy_with_spin_orbit_eV_per_atom": -1.292, "band_gap_with_spin_orbit_eV": 1.12, "least_direct_gap_with_spin_orbit_eV": 1.41, "dimensions_of_bonding": 3, "is_polar": false, "nearest_neighbours_Å": {"Sn–S": 2.46, "Sr–S": 3.08}, "neighbours": {"Sr": "9 S at 3.08 to 3.48 Å", "Sn": "6 S at 2.46 to 2.64 Å [SnS₆ octahedron, angles 83 to 97°]", "S1": "1 Sn at 2.46 Å and 4 Sr at 3.08 Å", "S2": "2 Sn at 2.59 Å (97° apart) and 3 Sr (2 at 3.19 and 1 at 3.20 Å)", "S3": "3 Sn (1 at 2.60 and 2 at 2.64 Å) and 2 Sr at 3.22 and 3.48 Å"}, "shortest_distances_of_other_pairs_Å": {"Sn–Sn": 3.84, "Sr–Sr": 3.89, "Sr–Sn": 3.94}, "lowest_mixture_of_other_formulas": [{"formula": "Sr2SnS4", "space_group": "Pnma", "share_of_atoms": 0.7, "formation_energy_eV_per_atom": -1.646, "structure_is_by_analogy": true}, {"formula": "SnS2", "space_group": "P-3m1", "share_of_atoms": 0.3, "formation_energy_eV_per_atom": -0.492, "structure_is_from": "the Materials Project"}], "energy_above_that_mixture_meV_per_atom": 4}, "structure": {"cell": {"a": 8.336, "b": 3.888, "c": 14.179}, "sites": [["Sr", "4c", 0.0754, 0.25, 0.1769], ["Sn", "4c", 0.3278, 0.25, 0.9422], ["S", "4c", 0.2039, 0.25, 0.785], ["S", "4c", 0.3472, 0.25, 0.5047], ["S", "4c", 0.4737, 0.25, 0.1043]], "relaxed_in": "r²SCAN", "before_relaxation": {"source": "a calculated one from the Materials Project", "space_group": "Pnma", "cell": {"a": 8.307, "b": 3.893, "c": 14.205}, "sites": [["Sr", "4c", 0.0786, 0.25, 0.1763], ["Sn", "4c", 0.3278, 0.25, 0.9418], ["S", "4c", 0.2019, 0.25, 0.7855], ["S", "4c", 0.3473, 0.25, 0.5044], ["S", "4c", 0.4728, 0.25, 0.1043]]}}, "notes_on_the_results": {"notes": ["Through its 9 S, Sr shares faces with 4 Sr and 1 Sn, edges with 2 Sr and 4 Sn, and corners with 4 Sr and 5 Sn. Through its 6 S, Sn shares a face with 1 Sr, edges with 4 Sr and 4 Sn, and corners with 5 Sr.", "The formation energy is relative to fcc Sr (ferromagnetic in r²SCAN, unlike the real metal; the moments lower that metal by about 8 meV per Sr atom), grey Sn and orthorhombic S₈.", "The Sr₂SnS₄ in the mixture lies 16 meV per atom below a measured form, which is in space group Ama2 (COD 1536641).", "The relaxed crystal is itself among the listed phases, one from the Materials Project, and the Materials Project or the COD lists a sample in its space group.", "No moments survive from a start with parallel spins.", "The band gap is indirect, from a point near k = (0, 0.18, 0.11) to a point near k = (0.27, 0, 0). The least direct gap lies at a point near k = (0.27, 0, 0). Here k is in the reciprocal axes of the conventional cell."]}, "run_times": {"relaxation_and_ground_state": ["r²SCAN single point, 3 runs (20 atoms): from 14 s (16 k-points) to 31 s (84 k-points) on 4 vCPUs (AMD EPYC), summing to 75 s.", "r²SCAN relaxation (20 atoms, 24 k-points, 6 steps): 13 s on 16 vCPUs (AMD EPYC).", "r²SCAN single point with band energies, 2 runs (20 atoms, 24 k-points): 8 s (bands at 25 k-points) and 17 s (bands at 94 k-points) on 16 vCPUs (AMD EPYC).", "r²SCAN+SOC single point with band energies (20 atoms, 16 k-points, bands at 15 k-points): 17 s on 16 vCPUs (AMD EPYC).", "Together these used 20 vCPU-minutes."]}}